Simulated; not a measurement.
{"formula": "AgIn2S3Cl", "space_group": "R-3m", "property": "refractive index and optical absorption", "method": {"name": "r²SCAN by independent particles, moved to HSE06's gap, without excitons, local fields, phonons or spin–orbit coupling", "program": "dft", "known_error": "In our tests on 54 crystals with direct gaps over 1.2 eV, it missed the refractive index measured below the gap by 3% on average, while Abbe numbers were about a quarter too high, and absorption near the edge was often only half the measured."}, "notes": ["The onsets share the error of HSE06's gap. In our tests on 80 compounds of Cu or Ag, HSE06 missed the measured gap by 0.35 eV on average, and was usually too narrow.", "The remaining notes are on the crystal's structure and ground state.", "r²SCAN puts Cu's and Ag's filled d levels too high, so such a compound's gap is typically 0.6 to 1.1 eV too narrow, and can close."], "caution": "Some of these results are doubtful; see the notes after them.", "structure": {"cell": {"a": 7.816, "c": 18.511}, "sites": [["Ag", "6c", 0, 0, 0.4152], ["In", "3a", 0, 0, 0], ["In", "9d", 0.5, 0, 0.5], ["S", "18h", 0.1506, 0.8494, 0.0903], ["Cl", "6c", 0, 0, 0.2542]], "relaxed_in": "r²SCAN", "starting_structure": "a calculated one from the Materials Project"}, "values": {"refractive_index_at_long_wavelengths": 2.42, "electronic_permittivity": 5.84, "refractive_index_at_589_nm": 2.64, "refractive_index_at_589_nm_by_polarisation": {"across c": 2.72, "along c": 2.46}, "birefringence_at_long_wavelengths": 0.127, "birefringence_at_589_nm": 0.26, "abbe_number": null, "onset_of_direct_absorption_at_1_per_μm_eV": 2.18, "onset_above_band_gap_eV": 0.24, "onset_of_direct_absorption_at_10_per_μm_eV": 3.32, "direct_absorption_at_589_nm_per_μm": 0.022, "efficiency_of_an_ideal_solar_cell_0.5_μm_thick_by_direct_absorption_percent": 16.1}, "ground_state": {"method": "r²SCAN", "program": "dft", "energy_above_hull_meV_per_atom": 0, "magnetic_order": "none"}, "notes_on_the_results": {"notes": ["Every transition is moved up by 0.54 eV, which makes the least direct gap 1.94 eV, as in HSE06. That is also its band gap.", "The transition across r²SCAN's least direct gap, at Γ, is forbidden or nearly so: its Kane energy 2|p|²/m is under 0.01 eV. The first transition at that point whose mean Kane energy is 1 eV or more lies 0.21 eV higher.", "Some polarisation reaches 1 per μm at 2.17 eV, and at 2.95 eV all of them do, a spread of 0.79 eV. By axis, it is first reached at 2.17 eV across c and 2.95 eV along c.", "Up to 9 eV, the mean ε₂, smoothed by 0.1 eV, has a peak of 8.9 at 5.7 eV.", "Light of 589 nm lies above the direct gap, so the index there is the real part of a complex one, which we haven't tested and which can change fast with the wavelength. The mean index rises by 0.1272 from 656 to 486 nm, for an Abbe number of 12.9, which doesn't count, since the crystal absorbs at or near those wavelengths.", "Sunlight (AM1.5G) offers 15.9 mA/cm² above the band gap of 1.94 eV, of which a film 500 nm thick on a mirror, with no reflection at its front, absorbs 10.7. With only the radiative loss of a perfect absorber with that gap, a film's efficiency would be 16.1%."]}, "run_times": {"this_property": ["HSE06 single point with band energies (14 atoms, 4×4×4 k-mesh, bands at 1 k-point): 68 s on 16 vCPUs (Intel Xeon).", "r²SCAN single point with independent-particle optics (14 atoms, 4×4×4 k-mesh, 131 bands, k·p interpolation between the k-points): 51 s on 4 vCPUs (AMD EPYC).", "r²SCAN single point with independent-particle optics (14 atoms, 4×4×4 k-mesh, 1 k-point for the optics, 21 empty bands): 16 s on 4 vCPUs (AMD EPYC).", "Together these used 23 vCPU-minutes."]}}